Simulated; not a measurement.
{"formula": "BaP4O11", "space_group": "P2_1/c", "property": "lattice thermal conductivity", "of": {"temperature_K": 600}, "method": {"name": "the phonons' Boltzmann equation with three-phonon, four-phonon and isotope scattering, and wave-like tunnelling between branches, on forces from r²SCAN", "program": "The DFT code, phono3py 4.13 and FourPhonon 1.3, with our own scripts for the force constants", "known_error": "In our tests near 300 K, some in PBEsol, crystals that were too anharmonic for this method or had imaginary modes came out at 0.3 to 4 times the measured value."}, "notes": ["The crystal is taken as perfectly ordered, and any mixing of its elements on one kind of site, as in a solid solution, would usually lower the conductivity, and greatly if their masses differ widely.", "An element's sites are numbered in the order in which the structure lists them.", "Wavevectors q are in the reciprocal axes of the conventional cell.", "The remaining notes are on the crystal's structure and ground state.", "The gap in r²SCAN is typically 20 to 30% too narrow, by our tests."], "caution": "Some of these results are doubtful; see the notes after them.", "structure": {"cell": {"a": 9.377, "b": 12.836, "c": 13.034, "beta": 133.67}, "sites": [["Ba", "4e", 0.0379, 0.0178, 0.2688], ["P", "4e", 0.3391, 0.2119, 0.9199], ["P", "4e", 0.3831, 0.6657, 0.6108], ["P", "4e", 0.3882, 0.6676, 0.2748], ["P", "4e", 0.4964, 0.0008, 0.6922], ["O", "4e", 0.1919, 0.2042, 0.3435], ["O", "4e", 0.2141, 0.6108, 0.4842], ["O", "4e", 0.2225, 0.6141, 0.2401], ["O", "4e", 0.306, 0.5187, 0.0467], ["O", "4e", 0.287, 0.1005, 0.8943], ["O", "4e", 0.3104, 0.7495, 0.6557], ["O", "4e", 0.3173, 0.5217, 0.7697], ["O", "4e", 0.4585, 0.0963, 0.7552], ["O", "4e", 0.4814, 0.2373, 0.089], ["O", "4e", 0.4592, 0.0967, 0.2071], ["O", "4e", 0.5057, 0.7352, 0.5966]], "relaxed_in": "r²SCAN", "starting_structure": "a calculated one from the Materials Project"}, "values": {"conductivity_W_per_m_K": null}, "ground_state": {"method": "r²SCAN", "program": "dft", "energy_above_hull_meV_per_atom": 5, "magnetic_order": "none"}, "notes_on_the_results": {"notes": ["The conductivity isn't settled, since at 600 K the calculated widths of its phonons are on average 32.2% of their frequencies, counting none as over 100%, and we trust this perturbation theory only up to 8%. Without four-phonon scattering, whose calculated rates are unsure once they are so high, the mean width would be 8.5%. The fitted force constants give no imaginary phonon.", "The solution itself came to 1.35 W/(m K), as a mean over directions. That and the figures below may be far off, and count as no values. In our tests, crystals that were too anharmonic mostly came out at 0.4 to 0.9 times their measured conductivities, but CuI at 4 times. The force constants were fitted to the forces in 70 randomly displaced supercells, with Born charges found by perturbation theory with r²SCAN.", "By direction, the solution came to 1.35 W/(m K) along a, 1.36 along b and 1.20 along c, and its principal values are 1.20, 1.36 and 1.47. The lowest lies 1° from c.", "The heat capacity is 1.97 MJ/(m³ K). In displacements as large as classical thermal motion's, the cubic forces are 19% of the harmonic ones. The strongest bonds set that figure, which says little of a loosely held atom. Over all the modes, most of which carry little heat, the phonons' widths are on average 32.2% of their frequencies, and would be 8.5% without four-phonon scattering. Four-phonon collisions make 45% of the scattering of those that carry the heat.", "Half of the heat is carried by phonons below 427 cm⁻¹, and nine tenths below 961, in a spectrum that reaches 1380 and whose widest gap runs from 1168 to 1301. Half is carried by free paths of over 0.22 nm, in modes that hold 8.8% of the heat capacity. Half is carried by phonons that are faster than 1.3 km/s, and half by those that live longer than 0.18 ps. These medians follow whichever modes still carry the heat, so more scattering can raise them.", "By frequency, in steps of 200 cm⁻¹ from zero, the shares of the heat are 17, 30, 27, 14, 5 and 5%, with 2% above 1200. By branch, counted from the lowest at each wavevector, the first 6 carry 2, 1, 1, 0, 0 and 0%, and the other 186 together 96%.", "These are the 8 modes with the largest shares of the heat on this mesh of 45 wavevectors, each with its number of equivalent wavevectors, its frequency, speed and lifetime, and their joint share: branch 1 at q = (1/5, 0, −1/3), ×2, 18 cm⁻¹, 2.4 km/s, 0.63 ps, 1.8%; branch 84 at q = (2/5, 1/3, −2/3), ×4, 355 cm⁻¹, 2.5 km/s, 0.27 ps, 0.9%; branch 84 at q = (1/5, 1/3, −2/3), ×4, 355 cm⁻¹, 2.5 km/s, 0.24 ps, 0.8%; branch 84 at q = (1/5, 1/3, 0), ×4, 356 cm⁻¹, 2.0 km/s, 0.33 ps, 0.8%; branch 84 at q = (0, 1/3, 1/3), ×4, 354 cm⁻¹, 2.4 km/s, 0.23 ps, 0.8%; branch 83 at q = (2/5, 1/3, −2/3), ×4, 351 cm⁻¹, 2.0 km/s, 0.32 ps, 0.7%; branch 105 at q = (1/5, 1/3, 0), ×4, 464 cm⁻¹, 1.9 km/s, 0.36 ps, 0.7%; branch 83 at q = (1/5, 1/3, −2/3), ×4, 351 cm⁻¹, 2.0 km/s, 0.30 ps, 0.7%. The modes nearest Γ also stand for the longer waves that the mesh misses, so their shares, and those of the lowest frequencies, depend on the mesh. The four-phonon rates are sampled at random, so the lifetime and share of a mode that is scattered mostly that way can be far off.", "It would be 9% higher without four-phonon scattering, the same with one isotope of each element, and the same by relaxation times. Tunnelling between modes gives 96% of it, or 1.3 W/(m K), which is left out of the shares of the heat above. In grains of 100 nm, whose walls scatter every phonon, it is 1.35 W/(m K), or 100% as much. That includes 1.3 W/(m K) of tunnelling, which was calculated again with the walls' scattering added to the modes' widths. Of the heat in those grains, tunnelling aside, half is carried below 427 cm⁻¹ and nine tenths below 961, and the lowest three branches carry 3%. With tunnelling, the conductivity within such a grain is 1.35 W/(m K) along a, 1.36 along b and 1.20 along c. Tunnelling isn't calculated again for the mean values without four-phonon scattering and with one isotope of each element, but is held at 1.3 W/(m K).", "By the fitted force constants, the lowest optical mode at Γ is 14 cm⁻¹, with 56% of its kinetic energy on O (15% on O1), 22% on Ba and 22% on P; and the lowest mode of the waves that double the cell, at q = (1/2, 0, 0), is 16 cm⁻¹, with 74% of its kinetic energy on O (14% on O11 and 11% on O9), 14% on Ba and 13% on P. Under 40 cm⁻¹ the fit can be off by tens of cm⁻¹, and can hide a weak instability. A mode can be low because its atoms are heavy, so these shares needn't show which atom is held most loosely.", "At 600 K its phonons are strongly damped. Heat then also shifts their frequencies, which is left out, and can change the value by a third or more. The widths and the four-phonon share may be too high, and the conductivity too low, since the crystal has stiff bonds, with phonons up to 1380 cm⁻¹, and where such bonds swing, as in a molecular ion, this method can overstate four-phonon scattering.", "In its harmonic spectrum, by frozen waves, a mode at Γ or on the zone's boundary is too soft, beside the calculation's noise, to be sure of its frequency or that it's real.", "The remaining notes are on the crystal's structure and ground state.", "Learned potentials relaxed some other structures of this formula and put them higher, and DFT didn't calculate them, so one may still be lower."]}, "run_times": {"this_property": ["Drawing of randomly displaced supercells: 12 s on 4 vCPUs (Intel Xeon).", "r²SCAN single point, 74 runs: from 8 s (192 atoms, 1 k-point) to 65 s (320 atoms, 4 k-points) on 16 vCPUs (AMD EPYC), summing to 30 min.", "r²SCAN DFPT permittivity and Born charges with their ground state (64 atoms, 8 k-points, further k-points of its own for the field's response): 35 s on 16 vCPUs (AMD EPYC).", "phono3py and FourPhonon, phonon Boltzmann transport with three-phonon scattering and randomly sampled four-phonon processes, after a fit of force constants to given forces (64 atoms, 45 three-phonon q-points): 29 min on 32 vCPUs (AMD EPYC).", "Together these used 24 vCPU-hours."]}}